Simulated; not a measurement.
{"formula": "InAsS3", "space_group": "Cmc2_1", "property": "point defect", "of": {"defect": "interstitial H"}, "method": {"name": "r²SCAN+rVV10 supercell at one k-point, searched from several starting structures in PBEsol, corrected for its size, and set against HSE06's band edges", "program": "VASP 6.6.1, with our DFT code for the band edges and the permittivity, and pydefect 0.10.1 for the correction", "known_error": "Hydrogen's levels were 0.07 eV from measured ones on average in eight semiconductors; formation energies were 0.5 eV off for Schottky and Frenkel pairs, nearly all in halides, and a like calculation of neutral oxygen vacancies was 0.8 eV off."}, "notes": ["Charges from +1 to −1 were calculated, in a supercell of 50 atoms whose images lie 9.7 Å apart. There, at one mean-value k-point, away from Γ, VASP relaxed eleven defect structures with PBEsol, and then, with r²SCAN+rVV10, the best at each charge that the defect held. A relaxation stops, often at its first step in the second functional, once it is predicted to gain under 4 meV more in the first or 8 meV in the second, and that gain is counted. One that runs out of steps may have up to 50 meV left. The size correction (after Kumagai and Oba) uses a static permittivity of 8 to 96 by axis.", "H₂ is taken as no richer than at 1000 K and 1 bar, and all else is at 0 K. Steam and hydrogen's other gaseous compounds are counted only as solids at 0 K, so in a crystal that hydrogen reduces easily the true formation energy is higher.", "Only its likeliest places were calculated, so a lower one may have been missed. Only the nearest neighbours are listed, so longer bonds may be left out.", "The remaining notes are on the crystal's structure and ground state.", "The gap in r²SCAN+rVV10 is typically 20 to 30% too narrow, by our tests."], "values": {"host_band_gap_eV": 1.5, "stable_charges": [1, -1], "transition_levels": [{"charges": "+1/-1", "above_valence_band_eV": 0.95, "below_conduction_band_eV": 0.55}], "formation_energy_with_fermi_level_at_valence_band_top_eV": {"+1": 0.13, "0": 1.56, "-1": 2.02}, "formation_energy_with_fermi_level_in_mid_gap_eV": 0.88, "growth_for_these_energies": {"favours_the_defect": "most", "chemical_potentials_from_elements_at_0_K_eV": {"H": -0.71}, "in_equilibrium_with": ["H₂ gas at 1000 K and 1 bar"]}, "capture_of_a_carrier": {"charge_before": 0, "captures": "electron", "zero_phonon_line_eV": 1.03, "relaxation_energy_eV": 1.24, "mean_phonon_energy_meV": null, "huang_rhys_factor": null, "classical_barrier_to_nonradiative_capture_eV": null, "emission_peak_if_radiative_eV": null, "emission_width_at_300_K_eV": null}}, "structure": {"cell": {"a": 3.692, "b": 18.704, "c": 6.313}, "sites": [["In", "4a", 0, 0.164, 0], ["As", "4a", 0, 0.3546, 0.001], ["S", "4a", 0, 0.0803, 0.3419], ["S", "4a", 0, 0.2505, 0.6501], ["S", "4a", 0, 0.4137, 0.3225]], "relaxed_in": "r²SCAN+rVV10", "starting_structure": "a calculated one from the Alexandria database"}, "ground_state": {"method": "r²SCAN+rVV10", "program": "our DFT code", "energy_above_hull_meV_per_atom": 40, "magnetic_order": "none"}, "notes_on_the_results": {"notes": ["Aligned by the mean electrostatic potential, HSE06's valence-band top lies 0.21 eV below r²SCAN+rVV10's, and its conduction-band bottom 0.17 eV above r²SCAN+rVV10's, whose gap is 1.12 eV with the supercell's settings. Unless it is said below, a deep level stays put while those edges move, so its depth changes by that edge's shift.", "The level (+1/−1) takes more than one electron at once (negative U), and there the charge 0 lies 0.48 eV higher.", "At a charge of +1, it has 1 S at 1.38 Å. At a charge of −1, it has 1 As at 1.52 Å, and one As atom has moved 1.3 Å away from it.", "At a charge of 0 the defect can capture an electron from the conduction-band bottom, which frees 1.03 eV. The atoms then rearrange, by 13.3 amu^½ Å in mass-weighted distance, and give 1.24 eV to phonons, which is more than that, so it gives off no light. Of that relaxation, 0.13 eV is the correction for the cell's size, mostly for the ions' polarisation beyond it. The motion and its forces are only those within the cell. An atom moves by 1.5 Å or more, so that distance is too long if a like site lies nearer. By the forces that set off that motion, the phonons' mean energy is 18 meV, and so the Huang–Rhys factor is 69. The two states' parabolas cross 0.01 eV up, which is the classical barrier to capture without light. Any error in HSE06's gap passes into these energies. This capture is at the level (0/−1), 0.46 eV above the valence-band top and 1.03 eV below the conduction-band bottom. That isn't among the levels above, since the state at a charge of 0 misses being stable by 0.48 eV where it comes nearest. In that state, with one unpaired electron and 49% of the atoms' spin on one As, it has 1 S at 1.37 Å. One pair of parabolas doesn't describe so long a move, so the phonons' energy, the Huang–Rhys factor and the barrier can't be trusted. In our tests in GaN, this method's emission peaks were 0.15 to 0.9 eV too low."]}, "run_times": {"this_property": ["Our DFT code, r²SCAN single point, 2 runs (10 atoms): 10 s (40 k-points) and 15 s (200 k-points) on 4 vCPUs (AMD EPYC).", "Our DFT code, r²SCAN single point with band energies, 3 runs (10 atoms, 40 k-points): from 10 s (bands at 8 k-points) to 21 s (bands at 63 k-points) on 4 vCPUs (AMD EPYC), summing to 45 s.", "Our DFT code, HSE06 single point with band energies (10 atoms, 100 k-points, bands at 2 k-points): 2.2 min on 16 vCPUs (Intel Xeon).", "Our DFT code, r²SCAN single point with band energies (10 atoms, 135 k-points, bands at 4 k-points): 17 s on 4 vCPUs (Intel Xeon).", "Our DFT code, r²SCAN DFPT Γ-point phonons, permittivity and Born charges with their ground state (10 atoms, 60 k-points, 240-point k-mesh for the density and further k-points of its own for the field's response): 67 s on 16 vCPUs (Intel Xeon).", "pydefect, finite-size charge corrections, 13 runs: 2 to 3 s each on 4 vCPUs (Intel Xeon), summing to 30 s.", "Its runs, timed or not, include those on the perfect crystal, and any on an element, but not those behind its hull of competing phases."]}}